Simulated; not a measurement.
{"formula": "Na4MgSi2Se6", "space_group": "C2", "property": "band gap under pressure", "method": {"name": "r²SCAN, from cells of slightly less and more volume with the shape and atoms relaxed, at 0 K", "program": "dft", "known_error": "In our tests of r²SCAN on nine mostly stiff crystals without moments, the gap's dE/d ln V was on average 1.0 eV from the measured one and its dE/dP 7 meV per GPa, though a soft crystal's error per GPa can be many times that."}, "notes": ["The remaining notes are on the crystal's structure and ground state.", "The gap in r²SCAN is typically 20 to 30% too narrow, by our tests."], "caution": "Some of these results are doubtful; see the notes after them.", "values": {"gap_slope_with_pressure_meV_per_GPa": 28.9, "gap_slope_with_log_volume_eV": -0.91, "least_direct_gap_slope_with_log_volume_eV": null, "hydrostatic_bulk_modulus_GPa": 31.3}, "structure": {"cell": {"a": 7.655, "b": 11.856, "c": 7.052, "beta": 106.79}, "sites": [["Na", "2a", 0, 0, 0], ["Na", "2a", 0, 0.3125, 0], ["Na", "2a", 0, 0.6369, 0], ["Na", "2b", 0, 0.4664, 0.5], ["Mg", "2b", 0, 0.8257, 0.5], ["Si", "4c", 0.1584, 0.1507, 0.5543], ["Se", "4c", 0.2298, 0.9856, 0.7305], ["Se", "4c", 0.2313, 0.8041, 0.2553], ["Se", "4c", 0.2355, 0.6598, 0.7153]], "relaxed_in": "r²SCAN", "starting_structure": "a calculated one from the Materials Project"}, "ground_state": {"method": "r²SCAN", "program": "dft", "energy_above_hull_meV_per_atom": 0, "band_gap_eV": 3.3, "magnetic_order": "none"}, "notes_on_the_results": {"notes": ["With 2% less and more volume (steps of 0.02 in ln V), and the shape and atoms relaxed, the pressure changes by +0.66 and −0.59 GPa, which is a bulk modulus of 31.3 GPa. Each 1% of volume changes a by 0.28%, b by 0.32% and c by 0.39%, and the angles too.", "The r²SCAN gap changes by +18 meV when squeezed and by −18 meV when stretched, so dE/d ln V is −0.91 eV and dE/dP is 28.9 meV per GPa.", "The least direct gap changes by +24 meV when squeezed and by −42 meV when stretched. Those make no single slope. The squeezed side alone gives a dE/d ln V of −1.18 eV and the stretched side −2.09, and neither counts as a result.", "A slope of under 1 eV in the volume is within the method's error, so even its sign is unsure."]}, "run_times": {"this_property": ["r²SCAN relaxation in a fixed cell, 7 runs (13 atoms, 150 k-points): from 15 s (1 step) to 44 s (5 steps) on 16 vCPUs (AMD EPYC), summing to 3.7 min.", "r²SCAN single point with band energies, 3 runs (13 atoms, 30 k-points): from 20 s (bands at 27 k-points) to 28 s (bands at 48 k-points) on 4 vCPUs (AMD EPYC), summing to 69 s.", "Together these used 64 vCPU-minutes."]}}